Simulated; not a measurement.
{"formula": "RaClF", "space_group": "P4/nmm", "property": "relaxed structure and formation energy", "method": {"name": "r²SCAN+rVV10", "program": "dft", "known_error": "On compounds with a large volume per atom in our tests, it missed measured formation enthalpies by 0.06 eV per atom and volumes by 1.7% on average."}, "notes": ["A learned potential took the relaxation's first steps, and DFT finished it. No distortion of lower symmetry was looked for, except any that an order of spins or orbitals brings, so the crystal may be unstable against one.", "The values with spin–orbit coupling rest on a further run, with no atom moved. All the others leave it out.", "The hull is built from a list of measured and predicted phases of these elements, in the same method. Most of those were relaxed by a learned potential and then loosely by DFT, which in a few left the potential's cell as it was.", "The formation energy is relative to bcc Ra, Cl₂ molecules and F₂ molecules.", "Our list of phases has no other structure of this formula, so none was compared.", "Nearly all the compounds of Ra from which the hull is built are copies of like elements' compounds, so a missing competing phase is likelier than usual.", "Radium has no stable isotope, so this crystal is radioactive.", "The gap of a halide in r²SCAN+rVV10 is typically 25 to 35% too narrow, by our tests."], "structure": {"origin_choice": 2, "cell": {"a": 4.515, "c": 7.337}, "sites": [["Ra", "2c", 0.25, 0.25, 0.2057], ["Cl", "2c", 0.25, 0.25, 0.6525], ["F", "2a", 0.75, 0.25, 0]], "relaxed_in": "r²SCAN+rVV10", "before_relaxation": {"source": "a guess, made by putting other elements into another crystal's structure, with its cell estimated from like compounds, by learned potentials and a fit to DFT's volumes", "space_group": "P4/nmm", "origin_choice": 2, "cell": {"a": 4.588, "c": 7.503}, "sites": [["Ra", "2c", 0.25, 0.25, 0.2082], ["Cl", "2c", 0.25, 0.25, 0.6475], ["F", "2a", 0.75, 0.25, 0]]}}, "values": {"formation_energy_eV_per_atom": -3.622, "energy_above_hull_meV_per_atom": 0, "cohesive_energy_eV_per_atom": 4.91, "band_gap_eV": 6.06, "gap_is_direct": true, "least_direct_gap_eV": 6.06, "density_g_per_cm3": 6.23, "volume_Å3_per_atom": 24.92, "magnetic_order": "none", "formation_energy_with_spin_orbit_eV_per_atom": -3.619, "band_gap_with_spin_orbit_eV": 5.98, "least_direct_gap_with_spin_orbit_eV": 5.98, "dimensions_of_bonding": 3, "is_polar": false, "nearest_neighbours_Å": {"Ra–F": 2.72, "Ra–Cl": 3.28}, "neighbours": {"Ra": "4 F at 2.72 Å and 5 Cl (1 at 3.28 and 4 at 3.36 Å) [1 more Cl at 4.06 Å]", "Cl": "5 Ra (1 at 3.28 and 4 at 3.36 Å)", "F": "4 Ra at 2.72 Å"}, "lowest_mixture_of_other_formulas": [{"formula": "Ra12Cl5F19", "space_group": "P-62m", "share_of_atoms": 0.632, "formation_energy_eV_per_atom": -3.908, "structure_is_by_analogy": true}, {"formula": "RaCl2", "space_group": "Pnma", "share_of_atoms": 0.368, "formation_energy_eV_per_atom": -2.971, "structure_is_by_analogy": true}], "energy_above_that_mixture_meV_per_atom": -60}, "notes_on_the_results": {"notes": ["Through its 5 Cl and 4 F, Ra shares faces with 4 Ra, edges with 8 Ra, and corners with 4 Ra.", "The relaxed crystal is itself among the listed phases, one built by analogy with a form of BaClF.", "No moments survive from a start with parallel spins.", "The band gap is direct, at Γ."]}, "run_times": {"relaxation_and_ground_state": ["The learned potential PET-MAD, first guess at the structure, which DFT may not use (6 atoms): 21 s on 4 vCPUs (Intel Xeon).", "r²SCAN+rVV10 single point, 3 runs (6 atoms): from 16 s (256 k-points) to 33 s (64 k-points, spin-polarised) on 4 vCPUs (Intel Xeon), summing to 67 s.", "r²SCAN+rVV10 relaxation (6 atoms, 64 k-points, 7 steps): 88 s on 4 vCPUs (Intel Xeon).", "r²SCAN+rVV10 single point with band energies, 2 runs (6 atoms, 75 k-points): 21 s (bands at 3 k-points) and 23 s (bands at 63 k-points) on 4 vCPUs (Intel Xeon).", "r²SCAN+rVV10+SOC single point with band energies (6 atoms, 36 k-points, bands at 11 k-points): 99 s on 4 vCPUs (Intel Xeon).", "Together these used 21 vCPU-minutes."]}}